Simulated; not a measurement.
{"formula": "MgV4O8", "space_group": "C2", "property": "relaxed structure and formation energy", "method": {"name": "r²SCAN+U (U = 1 eV on V)", "program": "dft", "known_error": "On oxides and halides with a U in our tests, it missed measured formation enthalpies by 0.03 eV per atom and volumes by 1% on average. Its competing phases and elements may have used any of our builds. Put on one zero, their energies agreed within 0.13 meV per atom in nine of ten, but about one magnetic run in fifty ended in another state."}, "notes": ["A learned potential took the relaxation's first steps, and DFT finished it. No distortion of lower symmetry was looked for, except any that an order of spins or orbitals brings, so the crystal may be unstable against one.", "The hull is built from a list of measured and predicted phases of these elements, in the same method. Most of those were relaxed by a learned potential and then loosely by DFT, which in a few left the potential's cell as it was.", "The energies of the metals with a U, and of O₂, F₂ and Cl₂, each have a shift that is fitted to measured formation enthalpies.", "A label such as V1 counts that element's sites, in the structure's order.", "The crystal's structure is within 0.1 Å of space group Imm2.", "The formation energy is relative to hcp Mg, V's fitted energy and O₂'s fitted energy.", "Its gap is called direct or indirect in the zone of the magnetic cell, which is twice as large as the crystal's primitive cell and folds its bands.", "In our tests on oxides, the gap in r²SCAN with a U missed measured ones by 0.5 eV on average, and was about as often too wide as too narrow.", "r²SCAN+U can choose the wrong magnetic order, or give one to a crystal that really has none."], "caution": "Some of these results are doubtful; see the notes after them.", "values": {"formation_energy_eV_per_atom": -2.524, "energy_above_hull_meV_per_atom": 83, "band_gap_eV": 0.74, "gap_is_direct": false, "least_direct_gap_eV": 0.8, "density_g_per_cm3": 4.06, "volume_Å3_per_atom": 11.19, "magnetic_order": "antiferromagnetic", "kind_of_order_is_decided_in_this_method": true, "net_moment_μB_per_formula_unit": 0.0, "dimensions_of_bonding": 3, "is_polar": true, "nearest_neighbours_Å": {"V–O": 1.77, "Mg–O": 1.97}, "neighbours": {"Mg": "4 O (2 at 1.97 and 2 at 1.99 Å) [MgO₄ tetrahedron, angles 107 to 117°]", "V1": "6 O at 1.77 to 2.04 Å [VO₆ octahedron, uneven bonds, angles 81 to 99°]", "V2": "6 O at 1.91 to 2.07 Å [VO₆ octahedron, angles 80 to 101°]", "O1 and O4": "1 Mg at 1.97 to 1.99 Å and 3 V at 1.98 to 2.04 Å", "O2": "3 V (1 at 1.77, 1 at 2.04 and 1 at 2.07 Å)", "O3": "3 V (1 at 1.91, 1 at 1.95 and 1 at 1.96 Å)"}, "shortest_distances_of_other_pairs_Å": {"V–V": 2.82, "Mg–V": 3.44}, "lowest_mixture_of_other_formulas": [{"formula": "V3O5", "space_group": "P-1", "share_of_atoms": 0.615, "formation_energy_eV_per_atom": -2.519, "structure_is_from": "the Materials Project"}, {"formula": "MgVO3", "space_group": "Cmcm", "share_of_atoms": 0.385, "formation_energy_eV_per_atom": -2.749, "structure_is_from": "the Materials Project"}], "energy_above_that_mixture_meV_per_atom": 83}, "structure": {"cell": {"a": 8.502, "b": 7.995, "c": 5.974, "beta": 134.23}, "sites": [["Mg", "2a", 0, 0, 0], ["V", "4c", 0.0001, 0.3904, 0.7513], ["V", "4c", 0.2424, 0.1174, 0.7447], ["O", "4c", 0.0023, 0.1365, 0.7278], ["O", "4c", 0.0034, 0.6107, 0.2258], ["O", "4c", 0.2076, 0.3811, 0.2069], ["O", "4c", 0.222, 0.369, 0.7202]], "relaxed_in": "r²SCAN+U (U = 1 eV on V)", "before_relaxation": {"source": "a calculated one from the Materials Project", "space_group": "P1", "cell": {"a": 5.979, "b": 5.991, "c": 6.005, "alpha": 89.86, "beta": 60.39, "gamma": 60.2}, "sites": [["Mg", "1a", 0, 0, 0], ["V", "1a", 0.2432, 0.3749, 0.62], ["V", "1a", 0.2552, 0.3688, 0.1272], ["V", "1a", 0.751, 0.3827, 0.6213], ["V", "1a", 0.7524, 0.8684, 0.624], ["O", "1a", 0.2189, 0.6059, 0.3935], ["O", "1a", 0.2214, 0.1665, 0.4126], ["O", "1a", 0.2732, 0.5884, 0.8509], ["O", "1a", 0.2749, 0.1332, 0.8643], ["O", "1a", 0.7262, 0.1357, 0.4085], ["O", "1a", 0.7309, 0.148, 0.8597], ["O", "1a", 0.7787, 0.5838, 0.3935], ["O", "1a", 0.7837, 0.6035, 0.8317]]}}, "notes_on_the_results": {"notes": ["The crystal's relaxation began in space group P1 with 13 atoms in the primitive cell, and ended within 0.03 Å of the higher symmetry of space group C2.", "Through its 4 O, Mg shares corners with 12 V. Through its 6 O, each V shares edges with 6 V, and corners with 3 Mg.", "Without a learned potential's first steps, DFT ends in a similar structure, which isn't clearly lower.", "Another structure of this formula, one from the Materials Project in space group C2/m, lies 16 meV per atom below the crystal. That structure has a formation energy of −2.540 eV per atom and 10.5 Å³ per atom, and is listed with 13 atoms in its primitive cell. On its own mesh of k-points, that structure's gap is 0.4 eV in r²SCAN+U (a full calculation may find another magnetic order, and a gap that differs by about 1 eV).", "Occupations of the d shells' natural orbitals, out of 1 for each spin, with U = 1 eV on V: V1, majority 0.97, 0.37, 0.32, 0.28, 0.25 and minority 0.31, 0.27, 0.17, 0.15, 0.10; V2, majority 0.97, 0.89, 0.30, 0.23, 0.17 and minority 0.25, 0.21, 0.12, 0.09, 0.08.", "The electrons with a U may settle in several states, and this is the lowest that a search found in this cell."]}, "run_times": {"relaxation_and_ground_state": ["The learned potential PET-OMat, first guess at the structure, which DFT may not use (13 atoms): 10 s on 4 vCPUs (AMD EPYC).", "r²SCAN+U single point, 8 runs (13 atoms): from 20 s (5×5×5 k-mesh, light settings) to 79 s (4×4×4 k-mesh, spin-polarised) on 4 vCPUs (AMD EPYC), summing to 5.4 min.", "r²SCAN+U single point, 65 runs (spin-polarised): from 9 s (26 atoms, 24 k-points, light settings) to 71 s (13 atoms, 384 k-points) on 16 vCPUs (AMD EPYC), summing to 24 min.", "r²SCAN+U search for the lowest filling of the orbitals, 4 runs (spin-polarised, light settings): from 30 s to 3.1 min (both of those: 13 atoms, 3×3×3 k-mesh) on 4 vCPUs (AMD EPYC), summing to 6.5 min.", "r²SCAN+U relaxation, 20 runs (spin-polarised): from 28 s (13 atoms, 4×4×4 k-mesh, 9 steps) to 3.3 min (26 atoms, 240 k-points, 2 steps) on 16 vCPUs (AMD EPYC), summing to 32 min.", "r²SCAN+U single point with band energies, 2 runs (26 atoms, 168 k-points, spin-polarised): 63 s (bands at 45 k-points) and 2.8 min (bands at 243 k-points) on 16 vCPUs (AMD EPYC).", "Together these used 17 vCPU-hours."]}}